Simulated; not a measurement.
{"formula": "BaPtSbO6", "space_group": "P312", "property": "a calculation that gave no result", "of": {"calculation": "magnetocrystalline anisotropy", "settings": {"functional": "r2SCAN", "self-consistent": false}}, "method": {"name": "magnetocrystalline anisotropy, for the crystal as relaxed in r²SCAN", "program": "dft"}, "notes": ["The remaining notes are on the crystal's structure and ground state.", "Without a U, r²SCAN can turn an insulating oxide or halide with moments into a metal.", "The magnetic orders were compared without spin–orbit coupling, which is strong on Pt, and can change which is lowest.", "r²SCAN can give a metal moments that are too large, or that the real one lacks, and can choose the wrong order."], "caution": "The crystal's structure or ground state is in some doubt; see the notes after the results.", "structure": {"cell": {"a": 5.289, "c": 5.819}, "sites": [["Ba", "1a", 0, 0, 0], ["Pt", "1d", "1/3", "2/3", 0.5], ["Sb", "1f", "2/3", "1/3", 0.5], ["O", "6l", 0.0025, 0.3797, 0.3097]], "relaxed_in": "r²SCAN", "starting_structure": "a calculated one from the Alexandria database"}, "ground_state": {"method": "r²SCAN", "program": "dft", "energy_above_hull_meV_per_atom": 52, "magnetic_order": "ferromagnetic", "kind_of_order_is_decided_in_this_method": false}, "notes_on_the_results": {"notes": ["The anisotropy is not settled, since the spins' response to spin–orbit coupling could not be solved.", "The remaining notes are on the crystal's structure and ground state.", "The magnetic order is undecided, since the lowest states are too close to rank with confidence.", "A distortion to a lower symmetry strains the crystal by up to 1.5% and shifts atoms by up to 0.04 Å, which is averaged out in the structure that is given."]}, "run_times": {"this_calculation": ["r²SCAN single point with force-theorem magnetic anisotropy, stopped by an error (9 atoms, 256 k-points, spin-polarised): 98 s on 16 vCPUs (Intel Xeon)."]}}